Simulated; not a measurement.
{"formula": "Na3Y3PuSe8", "space_group": "R-3m", "property": "electric field gradients and quadrupole couplings", "method": {"name": "r²SCAN+rVV10", "program": "dft", "known_error": "In our tests on 74 crystals, none a known magnet or with a U, 83 quadrupole couplings lay typically 10% from the measured ones, but small ones can be far off, and in four salts with nearly degenerate d orbitals Fe's Mössbauer splittings were mostly 1.6 to 3 times too large."}, "notes": ["The gradients are for atoms at rest. Vzz is the tensor's principal value of largest size. A coupling is the size of eQVzz/h, for the isotope's tabulated quadrupole moment Q (Stone, IAEA, INDC(NDS)-0833, 2021). A site's number counts its element's sites in the structure's order.", "Spin–orbit coupling is left out, which can move the gradients at and beside Pu. In our tests it moved some heavy elements' by next to nothing, and Bi's in Bi₂Se₃ by over half.", "The remaining notes are on the crystal's structure and ground state.", "A partly filled 5f shell has several states in r²SCAN, and a calculation can end in one that is up to 0.1 eV per atom above the lowest, with another gap and another ranking of the magnetic orders.", "r²SCAN puts the filled 5f levels of plutonium too high and the empty ones too low, so the real gap may be much wider than r²SCAN's.", "With spin–orbit coupling a gap in r²SCAN+rVV10 is usually too narrow, so it needn't be nearer the real one than the gap without.", "r²SCAN+rVV10 can choose the wrong magnetic order, or give one to a crystal that really has none."], "caution": "The crystal's structure or ground state is in some doubt; see the notes after the results.", "structure": {"cell": {"a": 8.232, "c": 20.54}, "sites": [["Na", "9d", 0.5, 0, 0.5], ["Y", "9e", 0.5, 0, 0], ["Pu", "3a", 0, 0, 0], ["Se", "6c", 0, 0, 0.2554], ["Se", "18h", 0.1653, 0.8347, 0.0766]], "relaxed_in": "r²SCAN+rVV10", "starting_structure": "a calculated one from the Alexandria database"}, "values": {"sites": {"Na": {"Vzz_1e21_V_per_m2": -0.088, "asymmetry": 0.23, "isotope": "23Na", "quadrupole_coupling_size_MHz": 0.222, "highest_NQR_line_MHz": 0.112}, "Y": {"Vzz_1e21_V_per_m2": 1.16, "asymmetry": 0.52}, "Pu": {"Vzz_1e21_V_per_m2": null}, "Se1": {"Vzz_1e21_V_per_m2": 0.24, "asymmetry": 0.47}, "Se2": {"Vzz_1e21_V_per_m2": 1.84, "asymmetry": 0.51}}}, "ground_state": {"method": "r²SCAN+rVV10", "program": "dft", "energy_above_hull_meV_per_atom": 39, "magnetic_order": "antiferromagnetic"}, "notes_on_the_results": {"notes": ["In 10²¹ V/m², Vzz comes out as −15.8 (asymmetry 0.68) at Pu. That isn't given as a value, since the f shell may be partly filled, and this calculation can't be relied on for which of its orbitals are filled.", "The gradients are those of the magnetic state, whose order, uneven filling of the orbitals or slight distortion can give a site a gradient or an asymmetry that the structure's symmetry forbids. Where it makes a site's atoms differ, the largest is given. Vzz runs from −0.088 to −0.082 at Na, from +1.04 to +1.16 at Y and from +1.73 to +1.84 at Se2. An NQR line leaves out the hyperfine field of that order, which would split it.", "The remaining notes are on the crystal's structure and ground state.", "The ground state's moments on plutonium are the spins alone, without the orbital moments that spin–orbit coupling brings. The real moments on plutonium, and their order, may be quite different, or they may vanish.", "The ground state's band edges weren't searched for again with spin–orbit coupling, so its gap with that may be too wide."]}, "run_times": {"this_property": ["r²SCAN+rVV10 single point with electric field gradients (30 atoms, 64 k-points, spin-polarised): 3.7 min on 16 vCPUs (Intel Xeon)."]}}